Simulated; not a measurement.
{"formula": "YCoGe", "space_group": "Pnma", "property": "altermagnetism and spin splitting", "method": {"name": "r²SCAN", "program": "dft", "known_error": "Its classing of a given order agreed with a second analysis for all 137 antiferromagnets in our tests, so it is as sure as the calculated order and structure."}, "notes": ["In the calculated order, spins are opposed in half of the Co–Co pairs at 3.16 Å and in all at 4.24 Å. The real crystal's pattern can be another.", "The remaining notes are on the crystal's structure and ground state.", "A real form can lie above another if it is made at high pressure or temperature. DFT can also misrank two forms, as r²SCAN puts rutile above anatase, and hcp Co above bcc.", "r²SCAN puts the magnetic metals Cr, Fe and Co too low in energy beside many of their compounds, so one that has been made can seem unstable, most of all where that element is among its competing phases.", "A non-collinear magnetic order, of which none was calculated, may be lower.", "r²SCAN can give a metal moments that are too large, or that the real one lacks, and can choose the wrong order."], "caution": "The crystal's structure or ground state is in some doubt; see the notes after the results.", "structure": {"cell": {"a": 6.978, "b": 4.244, "c": 7.235}, "sites": [["Y", "4c", 0.0136, 0.25, 0.2017], ["Co", "4c", 0.3448, 0.25, 0.9374], ["Ge", "4c", 0.2041, 0.25, 0.6003]], "relaxed_in": "r²SCAN", "starting_structure": "a calculated one from the Materials Project"}, "values": {"is_altermagnet": false, "largest_spin_moment_within_a_sphere_μB": 1.35, "best_other_order_less_best_altermagnet_meV_per_magnetic_atom": -4.3}, "ground_state": {"method": "r²SCAN", "program": "dft", "energy_above_hull_meV_per_atom": 26, "magnetic_order": "antiferromagnetic"}, "notes_on_the_results": {"notes": ["It isn't an altermagnet, since a translation takes one spin's atoms to the other's, which makes the two spins' bands the same at every k-point. Of the orders that were searched, the best altermagnet lies 4.3 meV per Co higher. That compares the best order of each sort on the structure and k-points of the search's rougher runs, and so leaves out what each gains by relaxing.", "The remaining notes are on the crystal's structure and ground state.", "Another structure of this formula, one built by analogy with a form of CeCoGe, in space group P4/nmm, lies 19 meV per atom below the crystal.", "In its magnetic order, a distortion strains the crystal by up to 0.4% and shifts atoms by up to 0.02 Å, which is averaged out in the structure that is given."]}}